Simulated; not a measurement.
{"formula": "Cs2Be2AsP", "space_group": "Cm", "property": "band gap", "method": {"name": "HSE06, without phonons or spin–orbit coupling, but for the values that name the coupling", "program": "dft", "known_error": "In our tests on 150 semiconductors to which it gave 1 to 4 eV, HSE06 missed the measured gap by 0.3 eV on average, and was up to about 1 eV too narrow in ionic ones."}, "notes": ["HSE06's band edges were sought on its k-mesh, at points where the ground state's bands lie at or near their edges, and where its own levels pointed to a narrower gap. So a place that symmetry doesn't fix is usually taken from those bands, and is only rough.", "Coordinates of k are in the reciprocal axes of the conventional cell."], "values": {"band_gap_eV": 2.26, "gap_type": "indirect", "valence_top_at": "Γ", "conduction_bottom_at": "near k = (0.31, 0.5, 0.16)", "least_direct_gap_eV": 2.56, "least_direct_gap_at": "near k = (0.56, 0, −0.21)", "band_gap_with_spin_orbit_eV": 2.25}, "structure": {"cell": {"a": 13.84, "b": 3.807, "c": 6.566, "beta": 106.97}, "sites": [["Cs", "2a", 0, 0, 0], ["Cs", "2a", 0.1801, 0, 0.6217], ["Be", "2a", 0.3004, 0, 0.2234], ["Be", "2a", 0.869, 0, 0.3783], ["As", "2a", 0.4442, 0, 0.4969], ["P", "2a", 0.7335, 0, 0.1187]], "relaxed_in": "r²SCAN+rVV10", "starting_structure": "a calculated one from the Open Quantum Materials Database"}, "ground_state": {"method": "r²SCAN+rVV10", "program": "dft", "energy_above_hull_meV_per_atom": 1, "band_gap_eV": 1.87, "magnetic_order": "none"}, "notes_on_the_results": {"notes": ["The gap with spin–orbit coupling is HSE06's, less the 0.01 eV that the coupling takes from the gap in r²SCAN on this structure."]}, "run_times": {"this_property": ["HSE06 single point with band energies (6 atoms, 72 k-points, bands at 7 k-points): 13 s on 16 vCPUs (Intel Xeon).", "r²SCAN single point, 2 runs (6 atoms): 7 s (72 k-points) and 20 s (240 k-points) on 4 vCPUs.", "r²SCAN single point with band energies, 3 runs (6 atoms, 72 k-points): from 9 s (bands at 37 k-points) to 12 s (bands at 133 k-points) on 4 vCPUs (AMD EPYC), summing to 31 s.", "r²SCAN+SOC single point with band energies (6 atoms, 72 k-points, with a search for the band edges over many further k-points): 9 s on 16 vCPUs (AMD EPYC).", "Together these used 9.7 vCPU-minutes.", "Of these, the runs added for a study of the band edges with spin–orbit coupling (methods run: r²SCAN, r²SCAN+SOC) used 6.3 vCPU-minutes.", "A calculation may also rest on runs that weren't added for it."]}}